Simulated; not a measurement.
{"formula": "Ta3N5", "space_group": "Cmcm", "property": "point defect", "of": {"defect": "P on N's site", "site": ["N", "8f", 0, 0.3079, 0.0741]}, "method": {"name": "HSE06 supercell at one k-point, with the atoms relaxed from where r²SCAN left them after a search in PBEsol, and corrected for its size, with r²SCAN's changes of energy in a larger supercell of 160 atoms", "program": "VASP 6.6.1, with our DFT code for the band gap and the permittivities, and pydefect 0.10.1 for the correction", "known_error": "This sort of defect wasn't checked systematically, but donors' levels deeper than 0.1 eV were 0.3 eV from measured ones on average, and anion vacancies' 0.5 eV; those tests had no larger supercell and no relaxation in the hybrid."}, "notes": ["The remaining notes are on the crystal's structure and ground state.", "The gap in r²SCAN is typically 20 to 30% too narrow, by our tests."], "values": {"host_band_gap_eV": 2.24, "stable_charges": null, "transition_levels": [{"charges": "+4/0", "above_valence_band_eV": null, "below_conduction_band_eV": null}]}, "structure": {"cell": {"a": 3.873, "b": 10.26, "c": 10.296}, "sites": [["Ta", "4c", 0, 0.1968, 0.25], ["Ta", "8f", 0, 0.1334, 0.56], ["N", "4c", 0, 0.7631, 0.25], ["N", "8f", 0, 0.047, 0.1188], ["N", "8f", 0, 0.3079, 0.0741]], "relaxed_in": "r²SCAN", "starting_structure": "a measured one from the Crystallography Open Database"}, "ground_state": {"method": "r²SCAN", "program": "our DFT code", "energy_above_hull_meV_per_atom": 0, "magnetic_order": "none"}, "notes_on_the_results": {"notes": ["Charges from +4 to −2 were calculated, in a supercell of 80 atoms whose images lie 10.3 Å apart. There, at one mean-value k-point, away from Γ, VASP relaxed 103 defect structures with PBEsol, and then, with r²SCAN, the best at each charge that the defect held. A relaxation stops, often at its first step in the second functional, once it is predicted to gain under 4 meV more in the first or 8 meV in the second, and that gain is counted. One that runs out of steps may have up to 50 meV left. The size correction (after Kumagai and Oba) uses a static permittivity of 33 to 56 by axis. Each of three sites of N had its own search through the charges. The numbers here are for the site N3, on which the defect costs least in r²SCAN, to within 0.1 eV, in mid-gap.", "VASP then relaxed the perfect cell and six of the defect's structures in HSE06, on the same lattice. The perfect cell's atoms moved by up to 0.01 Å, which gained 0.02 eV, and the defect's structures were given the same moves beforehand. The valence-band top is the perfect cell's highest level, moved by r²SCAN's step from its k-point to the true top, and the gap of 2.2 eV is HSE06's by our DFT code. These values leave out spin–orbit coupling, which hardly changes the ground state's gap.", "With r²SCAN, VASP also relaxed the states that are stable or nearly so in a larger supercell, of 160 atoms whose images lie 12.9 Å apart, and corrected them likewise. That changed their energies by +0.08 eV at +4, +0.05 eV at +3, +0.05 eV at +2, +0.05 eV at +1 and −0.09 eV at 0. HSE06 wasn't run in that cell, and its energies at those charges are given the same changes.", "As the Fermi level rises through the gap, the defect's charge seems to go from +4 to 0. (+4/0) isn't settled: at a charge of +2, a further electron may well be held like the one before it, but this method can't show by how much. The charge of 0 may not be stable at all, since the state at a charge of +1 may lie lower. No negative state was found to be stable in the gap.", "Counting from the valence-band top, the study from r²SCAN's energies, in the same gap, has (+4/0) unsettled at 1.77 eV.", "At a charge of 0, it has 4 Ta at 2.31 to 2.63 Å, where N had 4 Ta at 2.04 to 2.25 Å, and lies 0.5 Å off the site. At a charge of +4, it has 2 N at 1.70 Å, where N had 4 Ta at 2.04 to 2.25 Å, and lies 2.0 Å off the site.", "At a charge of +2 it can rearrange, but the best such structure that was found misses being stable by 0.56 eV where it comes nearest: it has 1 N at 1.74 Å, where N had 4 Ta at 2.04 to 2.25 Å, and lies 1.6 Å off the site.", "The defect's own relaxation in HSE06 gained 0.01 eV at +4, 0.02 eV at +3, 0.02 eV at +2, 0.02 eV at +1 and 0.02 eV at 0.", "The following capture's numbers are only for information, and aren't settled, since one of its two states isn't counted as stable. At a charge of +3 the defect can capture a hole from the valence-band top, which frees 1.94 eV. The atoms then move, by 2.2 amu^½ Å in mass-weighted distance, and give 0.50 eV to phonons, so the emission peaks at 1.44 eV. Of that relaxation, 0.21 eV is the correction for the cell's size, mostly for the ions' polarisation beyond it. The motion and its forces are only those within the cell. By the forces that set off that motion, the phonons' mean energy is 61 meV, and so the Huang–Rhys factor is 8.2. That makes the band 0.41 eV wide at half its height in the cold, and 0.45 eV at 300 K. The two states' parabolas cross 1.0 eV up, which is the classical barrier to capture without light. Any error in HSE06's gap passes into these energies. This capture is at the level (+4/+3), 1.94 eV above the valence-band top and 0.30 eV below the conduction-band bottom. That isn't among the levels above, since the state at a charge of +3 misses being stable by 0.10 eV where it comes nearest. In that state, with one unpaired electron and 54% of the atoms' spin on four Ta and one P, it has 2 N at 1.72 Å, where N had 4 Ta at 2.04 to 2.25 Å, and lies 2.1 Å off the site.", "The levels on the other sites are only for information, and are from r²SCAN's energies in the first supercell, counted from HSE06's valence-band top. On N2 it costs 0.51 eV more in mid-gap, and has (+4/+2) at 1.44 eV; (+2/0) at 1.55 eV. On N1 it costs 0.46 eV more in mid-gap, and has (+4/0) at 1.65 eV.", "These further numbers aren't settled. By HSE06's own states, at +4, +3, +2, +1 and 0, (+4/0) lies 0.40 eV below the conduction-band bottom, the metastable (+2/+1) lies 0.06 eV below the conduction-band bottom and (+3/+2) lies 0.07 eV inside the conduction band.", "No charge more positive than +4 was calculated, though it may reach one, so a level may be missing. At a charge of +4 it has moved so far that it is really an interstitial beside a vacancy. An electron that might trap itself beside it wasn't sought. Only the nearest neighbours are listed, so longer bonds may be left out. An element's sites are numbered in the order in which the structure lists them."]}, "run_times": {"this_property": ["Our DFT code, r²SCAN single point (16 atoms, 48 k-points): 7 s on 4 vCPUs (AMD EPYC).", "Our DFT code, HSE06 single point with band energies (16 atoms, 81 k-points, bands at 10 k-points): 2.4 min on 16 vCPUs (AMD EPYC).", "Our DFT code, r²SCAN single point with band energies (16 atoms, 96 k-points, bands at 4 k-points): 10 s on 4 vCPUs (AMD EPYC).", "Our DFT code, r²SCAN DFPT Γ-point phonons, permittivity and Born charges with their ground state (16 atoms, 80 k-points, further k-points of its own for the field's response): 58 s on 16 vCPUs (Intel Xeon).", "pydefect, finite-size charge corrections, 127 runs: 2 to 4 s each on 4 vCPUs (AMD EPYC), summing to 5.3 min.", "Its runs, timed or not, include those on the perfect crystal, and the semilocal search for the defect's structures."]}}